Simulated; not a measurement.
{"formula": "Sr3Au8Bi", "space_group": "R3m", "property": "orbital make-up of the electronic states", "method": {"name": "r²SCAN, with Löwdin's projections of the states", "program": "our DFT code", "known_error": "In our tests on 61 crystals, our DFT code and VASP agreed within 0.05 eV on a centre and 1 point on a share nine times in ten, but another choice of orbitals often changes a share by 10 to 60% of itself, and typically moves a centre by 0.1 eV, or by 0.3 for an early metal's d and 0.7 for a metal's p."}, "notes": ["Our DFT code projects the states on free atoms' orbitals, made orthogonal by Löwdin's method, and our own script averages over energy, so counts and shares are approximate.", "A shell's centre is the mean energy of the middle 80% of its filled states, over all its element's atoms, and its marks are the means around their 10% and 90% points. Its count includes its share of the bonds, so a formally empty shell has one too.", "Energies are from the Fermi level, and states are counted down to −12 eV, or −17 for Bi 6s and Bi 6p. A shell may have gaps between its marks, so its centre is a mean and needn't be a level. Weight in a distant band can pull a mark far out, and the centre too.", "Densities of states are of both spins, and are converged to about 5%, except beside narrow peaks and in dips. Those at the Fermi level are averaged over about 0.1 eV, so beside a steep edge they take in its tail.", "The empty d shell of Sr is projected on for the shares, and not for the counts.", "The d shell of Sr is wide enough to take in part of the neighbours' states, so its weight at the Fermi level can be too high.", "These states are calculated without spin–orbit coupling, which would split Au 5d and Bi 6p."], "caution": "Some of these results are doubtful; see the notes after them.", "structure": {"cell": {"a": 5.718, "c": 28.723}, "sites": [["Sr", "3a", 0, 0, 0], ["Sr", "3a", 0, 0, 0.1291], ["Sr", "3a", 0, 0, 0.5132], ["Au", "3a", 0, 0, 0.3189], ["Au", "3a", 0, 0, 0.818], ["Au", "9b", 0.1651, 0.8349, 0.4041], ["Au", "9b", 0.1689, 0.8311, 0.8993], ["Bi", "3a", 0, 0, 0.6342]], "relaxed_in": "r²SCAN", "starting_structure": "a calculated one from the Alexandria database"}, "values": {"filled_shells": {"Au 5d": {"electrons_per_atom": 9.8, "centre_eV": -4.59, "lower_mark_eV": -6.0, "upper_mark_eV": -3.1}, "Bi 6s": {"electrons_per_atom": 1.9, "centre_eV": -10.84, "lower_mark_eV": -11.3, "upper_mark_eV": -5.8}, "Bi 6p": {"electrons_per_atom": 4.0, "centre_eV": -2.35, "lower_mark_eV": -5.7, "upper_mark_eV": -0.5}}, "states_at_the_fermi_level_per_eV_per_atom": 0.33, "mean_states_per_eV_per_atom_in_ranges_from_the_fermi_level": {"−1.5 to 0 eV": 0.39, "−0.3 to 0 eV": 0.34, "0 to 0.3 eV": 0.29, "0 to 1.5 eV": 0.4}, "shares_at_the_fermi_level_percent": {"Sr 4d": 25, "Au 5d": 17, "Bi 6p": 12, "Bi 6s": 1, "the rest": 45}, "states_at_the_fermi_level_per_eV_per_atom_of_its_element": {"Sr 4d": 0.33, "Au 5d": 0.083, "Bi 6s": 0.027, "Bi 6p": 0.49}}, "ground_state": {"method": "r²SCAN", "program": "our DFT code", "energy_above_hull_meV_per_atom": 101, "magnetic_order": "none"}, "notes_on_the_results": {"notes": ["Within 1.5 eV of the Fermi level the density of states, per eV and atom and averaged over about 0.1 eV, is highest (0.61) at −1.25 eV. It stays above half of that from −1.83 to −0.83 eV, which reaches beyond those 1.5 eV. Within 1.5 eV of the Fermi level it is lowest (0.21) at −0.70 eV.", "The rest of the states lies in shells that aren't named, such as most elements' outer s, or in no orbital, as between the atoms. At the Fermi level it is so large that the named shells are a poor description. Most metals' empty p shells aren't projected on, so their neighbours' counts and shares take in part of that weight."]}, "run_times": {"this_property": ["Our DFT code, r²SCAN single point with density of states, 2 runs (12 atoms, 7×7×7 k-mesh, 14×14×14 k-mesh for the density of states): 2.7 to 2.9 min each on 16 vCPUs (Intel Xeon).", "Of these, the runs added for the analysis of the shells (methods run: r²SCAN) used 43 vCPU-minutes.", "Of these, the runs added for the analysis of the Fermi level (methods run: r²SCAN) used 46 vCPU-minutes.", "A calculation may also rest on runs that weren't added for it."]}}